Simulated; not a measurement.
{"step": "SiF2* → SiF* + F*", "face": "Ru(0001)", "about": "Part of a network of reactions for the thermal atomic layer deposition of Ru on itself. The slab was cut from the crystal at rev-vdW-DF2's lattice (a = 2.711, c = 4.276 Å), and is 6.4 Å thick, with its lowest 50% of atoms held. In rev-vdW-DF2's tests of this slab with Cl, CO and an adatom, a finer k-mesh than the energies' moved an energy of adsorption by up to 0.01 eV (0.5%), a wider cell (where the site was the same) by 0.01 eV (0.6%), and more held layers by 0.07 eV (3.3%), where the percentages are of those energies' mean size.", "method": "Plane-wave PAW DFT in our DFT code. rev-vdW-DF2 made the structures and vibrations, from starts that learned potentials proposed, and r²SCAN+rVV10, optB88-vdW and RPBE are single points on those structures. optB88-vdW is close kin to rev-vdW-DF2, so their agreement shows little, and RPBE has no dispersion, so it binds large fragments too weakly. A star marks what is adsorbed. Each fragment is alone in its cell on a clean face, where a film that grows is crowded and rough. Energies are electronic, with no zero-point energy unless they say so. The slab is Ru64, with its lowest 32 atoms held, in a cell of 1.02 nm² by 22.5 Å, with a dipole correction. Its k-mesh is 2×2 shifted for structures and 3×3 shifted for energies, which are extrapolated from a Gaussian smearing of 0.2 eV. Each energy had a search for lower electronic states. rev-vdW-DF2's also tested for a magnet, and the other methods have spin only where it found one. Wavenumbers are with the slab held still, so by the reduced mass the stretch of a bond to one of its atoms is too low, by up to about half where that atom is much the lighter. Reactants and products are each at their lowest found, and apart, from runs that aren't among those timed here. Free molecules and solids were relaxed in rev-vdW-DF2 too, in cells and meshes of their own, and each method has one cutoff for them and the slab. Atoms count as bonded within 1.22 times the sum of their covalent radii plus 0.1 Å, and hollows of different stacking aren't told apart.", "search": "The learned potential PET-MAD began 18 scans and 40 guesses with the bonds half made, and refined the lowest, which it also tried at 24 other places. Another learned potential climbed from 32 copies of the lowest tops. DFT tried 4 of the lowest paths, and a lower one may exist. Moves between sites and conformers are taken to be faster than the step. One calculator jumped between all these structures, which is the likely cause of any warning on its trajectory's energy.", "known_errors": ["Against 15 barriers of small molecules on Ru, Rh, Ir and NiAl, derived from measurements (three are those of functionals that match molecular beams, one of them RPBE), the mean absolute error was 0.41 eV (46% of the mean size) in rev-vdW-DF2, 0.50 (55%) in r²SCAN+rVV10, 0.35 (39%) in optB88-vdW and 0.16 (18%) in RPBE. On average rev-vdW-DF2 put the 7 from the gas 0.56 eV (77%) too low, the 5 splittings on the surface 0.29 eV (31%) too low and the 3 recombinations 0.28 eV (22%) too high. In rev-vdW-DF2, 29 differences between them of over 0.2 eV (0.87 on average) were 58% off, and 86% had the right sign. So rev-vdW-DF2 missed our pass mark (0.2 eV and 25%, with differences under 50% off and 85% right in sign). RPBE met it. Trends between faces are barely tested. No measured case had a halogen, a precursor or a large ligand, or was on Mo or a silicide.", "A random 162 steps were searched again on PET-MAD alone, about three times as hard and from another seed. In rev-vdW-DF2 its top was over 0.1 eV lower (about 14% of a typical barrier) in 24, and that much higher in 11. Only 10 of the lower ones were converged saddles that lead to the products, and those were at most 0.5 eV lower.", "As a test of the program alone, VASP made r²SCAN+rVV10 single points on the same structures for 1099 steps of smaller fragments without spin. Its barriers differed from our DFT code's by a mean 0.004 eV (0.6% of their mean size), and by at most 0.03."], "outcome": "The top is a saddle that was converged on DFT's forces, with a negative curvature along its mode. DFT relaxations from its two sides gave the structures before and after it. Those could stop at 0.05 eV/Å, so either may be a shelf and no true minimum.", "top_above_the_reactants_eV": {"rev-vdW-DF2": 0.99, "r²SCAN+rVV10": 1.07, "optB88-vdW": 1.01, "RPBE": 1.09, "range": "0.10 eV, 10% of their mean size (0.08 eV without RPBE)"}, "top_above_the_free_molecule_eV": {"rev-vdW-DF2": -1.77, "r²SCAN+rVV10": -2.23, "optB88-vdW": -1.69, "RPBE": -1.16, "range": "1.07 eV, 62% of their mean size (0.54 eV without RPBE)", "signs": "agree"}, "reaction_energy_eV": {"rev-vdW-DF2": 0.57, "r²SCAN+rVV10": 0.52, "optB88-vdW": 0.61, "RPBE": 0.71, "range": "0.19 eV, 32% of their mean size (0.09 eV without RPBE)", "signs": "agree"}, "rates": {"about": "By transition-state theory, at kT/h over the highest in free energy of the top and the two sides, with no tunnelling, diffusion or count of equivalent paths. Where two fragments meet, a constant is per site, and is to be multiplied by both coverages. The adsorbate's atoms vibrate harmonically on a rigid slab, with imaginary modes and those under 50 cm⁻¹ raised to that, which understates the entropy of what is loosely bound.", "°C": [200, 300, 400], "forward": {"rev-vdW-DF2_zero_point_change_to_the_top_eV": -0.03, "rev-vdW-DF2_prefactor_over_the_top_at_300_°C_per_s": "4.5e+12", "log10_rate_constant_per_s": {"rev-vdW-DF2": [2.5, 4.3, 5.5], "r²SCAN+rVV10": [1.6, 3.5, 4.9], "optB88-vdW": [2.2, 4.1, 5.4], "RPBE": [1.3, 3.3, 4.7], "range": [1.2, 1.0, 0.8], "range_without_RPBE": [0.9, 0.8, 0.6]}}, "backward": {"rev-vdW-DF2_zero_point_change_to_the_top_eV": -0.01, "rev-vdW-DF2_prefactor_over_the_top_at_300_°C_per_s": "5.8e+12", "log10_rate_constant_per_s": {"rev-vdW-DF2": [8.4, 9.2, 9.7], "r²SCAN+rVV10": [7.0, 8.0, 8.7], "optB88-vdW": [8.6, 9.3, 9.9], "RPBE": [8.8, 9.5, 10.0], "range": [1.8, 1.5, 1.3], "range_without_RPBE": [1.6, 1.3, 1.2]}}, "from_the_gas": {"about": "Of an ideal gas that is trapped at every collision, and then either leaves or takes this step, on 15 sites a nm².", "collisions_per_site_and_s_at_10_Pa": [9900.0, 9000.0, 8300.0], "log10_chance_per_collision": {"rev-vdW-DF2": [0.0, 0.0, 0.0], "r²SCAN+rVV10": [0.0, 0.0, 0.0], "optB88-vdW": [0.0, 0.0, 0.0], "RPBE": [0.0, 0.0, 0.0], "range": [0.0, 0.0, 0.0], "range_without_RPBE": [0.0, 0.0, 0.0]}}}, "in_rev-vdW-DF2": {"apart": {"SiF2*": "Si to 3 Ru", "F*": "F to 3 Ru", "SiF*": "Si to 3 Ru"}, "along_the_path": {"before": {"eV_against_the_top_on_the_structures_mesh": -1.0, "parting_F1–Si2_Å": 1.61, "bonded": "Si to 3 Ru"}, "top": {"eV_against_the_top_on_the_structures_mesh": 0.0, "parting_F1–Si2_Å": 2.48, "bonded": "F to 1 Ru; Si to 3 Ru"}, "after": {"eV_against_the_top_on_the_structures_mesh": -0.36, "parting_F1–Si2_Å": 4.19, "bonded": "F to 3 Ru; Si to 3 Ru"}}, "at_the_top": {"bonds_to_the_slab_Å": {"F1–Ru(s)": [2.02], "Si2–Ru(s)": [2.32, 2.33, 2.6]}, "own_bonds_Å": {"Si2–F3": 1.59}, "bader_charge_e": -0.1, "bader_charges_e": {"F1": -0.66, "Si2": 1.4, "F3": -0.84}, "work_function_eV": {"clean": 5.3, "with_it": 5.77}, "d_band_centre_of_the_bonded_atoms_when_clean_eV": -1.46, "largest_move_of_a_slab_atom_Å": 0.09, "wavenumbers_cm-1": "191i 70 93 101 142 240 277 410 892", "structure_Å": "F1 0.00 0.00 2.05; Si2 -2.14 -1.22 1.78; F3 -2.28 -1.31 3.36; Ru(s) 0.26 0.15 0.05; Ru(s) -3.82 -2.20 0.06; Ru(s) -1.03 -2.26 0.01; Ru(s) -2.48 0.24 0.01"}}, "notes": ["No barrier was sought between the gas and its adsorbed state."], "run_times": ["a search for a fragment's poses with the learned potential PET-MAD (67 atoms): 326 s on 16 vCPUs (Intel Xeon).", "a search for a step's saddles with the learned potential PET-MAD (67 atoms): 371 s on 16 vCPUs (Intel Xeon).", "rev-vdW-DF2 search for a saddle and its ends in our DFT code, with the learned potential PET-MAD choosing the steps, 2 runs (67 atoms): 956 to 1,658 s each on 16 vCPUs (Intel Xeon).", "rev-vdW-DF2 relaxation of a slab in our DFT code (64 atoms): 29 s on 16 vCPUs (AMD EPYC).", "rev-vdW-DF2 single point on a slab in our DFT code, with a search for lower electronic states, 3 runs (64 to 67 atoms): 16 to 354 s each on 16 vCPUs (AMD EPYC, Intel Xeon).", "r²SCAN+rVV10 single point on a slab in our DFT code, with a search for lower electronic states, 2 runs (64 to 67 atoms): 130 to 138 s each on 16 vCPUs (AMD EPYC).", "optB88-vdW single point on a slab in our DFT code, with a search for lower electronic states, 2 runs (64 to 67 atoms): 32 to 50 s each on 16 vCPUs (AMD EPYC).", "RPBE single point on a slab in our DFT code, with a search for lower electronic states, 2 runs (64 to 67 atoms): 24 to 37 s each on 16 vCPUs (AMD EPYC).", "searches for saddles and their ends with a learned potential, and not DFT (67 atoms): 13 s on one shared H100.", "rev-vdW-DF2 force constants of an adsorbate by finite differences in our DFT code (67 atoms): 235 s on 16 vCPUs (AMD EPYC)."]}